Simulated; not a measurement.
{"material": "amorphous In₆₂Sn₂₄W₁₄ oxide", "nominal_atomic_percent": {"In": 21.91, "O": 64.66, "Sn": 8.48, "W": 4.95}, "how_its_cells_were_made": "The learned potential PET-MAD-S 1.6 cooled 6 melts of about 100 atoms (starting temperature 3500 to 4400 K) at 78 to 240 K/ps, with its pressure corrected to DFT's, to 45% of their starting temperature, and then to 300 K in a few ps. VASP, in r²SCAN+rVV10 without spin, then relaxed each glass's atoms and volume at 0 K. Springs kept the hot anions from pairing. So fast a quench leaves more disorder than a real glass has, and the composition may really crystallise or unmix.", "cells": 6, "density": {"method": "The volume that VASP's r²SCAN+rVV10 gave after the learned potential's quench.", "known_error": "It was 4% from the measured density (root mean square) in 45 oxide glasses and dense films.", "g_per_cm3": 6.92}, "thermal_conductivity": {"method": "Calculated by the harmonic theory of Allen and Feldman, in r²SCAN+rVV10 without spin, by our plane-wave PAW DFT code. That relaxed each cell's atoms again at its volume, to 0.003 eV/Å, and found its force constants by perturbation theory, at 500 eV and Γ. They were interpolated to 4×4×4 wavevectors, with the long-ranged forces of the Born charges. A mode's diffusivity sums its couplings to the others by the heat flux, and we gave that sum's delta function a Gaussian's standard deviation of 1 meV, which is four spacings of the lower half of the modes. The modes have Bose–Einstein statistics, and the structure is frozen at every temperature. Anharmonicity, the long free paths of sound waves, any electrons' heat and a film's interfaces are left out.", "known_error": "It usually reads low, and it failed its check on films. For about 55 bulk oxide glasses at room temperature, it gave a median 0.8 of the measured value, and 0.65 to 1.1 for eight in ten. About a quarter of those were measured as diffusivities, which we multiplied by our own heat capacities. For 19 oxide and nitride films the median was 0.8 too, but that range was 0.5 to 1.6, and it predicted the changes between one laboratory's films no better than assuming none. In–Zn and In–Ga–Zn oxides read 0.45 to 0.75, and no oxide of Hf or Zr could be checked. Other temperatures are nearly unchecked, and the cold values can be much lower still, as Si₃N₄'s was at 100 K.", "numerical_tests": "In tests on three to fourteen oxide cells each, other k-points, a higher cutoff or HSE06 moved the value at 300 K by under 2%. Twice the atoms moved Al₂O₃'s by 2%, and SiO₂'s by −1 ± 8%. VASP's force constants, with our own sum, agreed within 3% in two cells.", "cautions": ["Some of these results are doubtful; see the notes after them."], "at_300_k_w_per_m_k": 0.731, "its_standard_error_over_the_cells": 0.02, "by_cell_at_300_k_w_per_m_k": {"1": 0.679, "2": 0.802, "3": 0.755, "4": 0.736, "5": 0.703, "6": 0.711}, "thermal_diffusivity_at_300_k_mm2_per_s": 0.301, "by_temperature_w_per_m_k": {"100 K": 0.412, "150 K": 0.539, "200 K": 0.627, "250 K": 0.688, "300 K": 0.731, "400 K": 0.784, "500 K": 0.813, "600 K": 0.83}, "notes_on_the_results": {"cautions": ["In cell 6, some interpolated modes away from Γ are imaginary, and are left out."]}}, "minimum_thermal_conductivity": {"method": "Cahill and Pohl's formula, for comparison, with the speeds of sound from Voigt's averages of VASP's r²SCAN+rVV10 elastic constants. For those a learned potential proposed how the ions follow a strain.", "known_error": "For about 75 oxides and nitrides, the value at 300 K was a median 1.0 times the measured one, and 0.7 to 1.6 for eight in ten. Such cells' Young's moduli average about a fifth under the measured ones, so the speeds are probably a tenth low.", "longitudinal_and_transverse_speeds_km_per_s": [4.66, 2.38], "at_300_k_w_per_m_k": 0.86, "at_high_temperature_w_per_m_k": 0.94}, "thermodynamics": {"method": "Our harmonic sums over the same r²SCAN+rVV10 modes of our DFT code, at constant volume.", "known_error": "They weren't checked against measurements. They leave out anharmonicity, expansion, the glass transition and the configurational entropy.", "heat_capacity_j_per_g_k": {"100 K": 0.159, "150 K": 0.229, "200 K": 0.283, "250 K": 0.322, "300 K": 0.351, "400 K": 0.388, "500 K": 0.41, "600 K": 0.422}, "vibrational_entropy_at_300_k_j_per_k_and_mole_of_atoms": 21.5, "zero_point_energy_mev_per_atom": 65.1}, "vibrations": {"method": "Our sums over the same harmonic r²SCAN+rVV10 modes and Allen–Feldman diffusivities of our DFT code, with the cells pooled. A participation ratio is 1 where all atoms share a mode's energy equally.", "known_error": "They weren't checked against measurements. In four cells of various glasses, VASP's wavenumbers agreed within about 5 cm⁻¹ (root mean square). So small a cell describes the lowest band poorly, and overstates a localised mode's participation ratio.", "columns": ["per cent of the modes", "their mean diffusivity in mm²/s", "per cent of the conductivity at 300 K", "their mean participation ratio at Γ", "per cent of the infrared intensity at Γ, by the Born charges of every cell"], "by_wavenumber_per_cm": {"0 to 50": [2.1, 0.753, 6.9, 0.21, 0.2], "50 to 100": [9.5, 0.447, 18.0, 0.27, 1.4], "100 to 150": [11.1, 0.389, 18.2, 0.31, 2.5], "150 to 200": [9.9, 0.338, 13.6, 0.37, 4.8], "200 to 250": [9.0, 0.266, 9.4, 0.38, 5.6], "250 to 300": [7.0, 0.206, 5.4, 0.35, 7.2], "300 to 350": [6.5, 0.213, 4.9, 0.29, 8.1], "350 to 400": [6.5, 0.229, 5.0, 0.28, 9.8], "400 to 450": [6.1, 0.232, 4.4, 0.26, 11.4], "450 to 500": [5.9, 0.234, 4.0, 0.24, 9.3], "500 to 550": [5.4, 0.236, 3.3, 0.22, 10.2], "550 to 600": [4.8, 0.235, 2.7, 0.19, 5.6], "600 to 650": [4.3, 0.183, 1.7, 0.15, 5.7], "650 to 700": [4.1, 0.156, 1.2, 0.14, 5.0], "700 to 750": [2.9, 0.141, 0.7, 0.1, 4.0], "750 to 800": [1.6, 0.119, 0.3, 0.09, 2.7], "800 to 850": [1.3, 0.123, 0.2, 0.06, 3.9], "850 to 900": [0.8, 0.052, 0.0, 0.04, 1.3], "900 to 950": [0.7, 0.015, 0.0, 0.04, 0.7], "950 to 1000": [0.5, 0.01, 0.0, 0.03, 0.6]}}, "dielectric_response": {"method": "Perturbation theory in r²SCAN+rVV10 by our DFT code, on a shifted 2×2×2 mesh, with the ions' part from the harmonic modes at Γ. One soft mode can dominate that part in a cell, so these are medians over every cell.", "known_error": "These weren't themselves checked against measurements. In 356 oxide cells both constants were a median 2% above those of a method in VASP, whose static constant erred by about 25% against measured oxides. That one was 1.6 to 1.8 times too high for five of nine films with much La or Zr, and only 0.4 to 0.6 of the four highest measured constants, those of Nb₂O₅, SrTa₂O₆, LaLuO₃ and a bismuth borate.", "electronic_dielectric_constant": 4.4, "static_dielectric_constant": 16.5, "mean_born_charges_e": {"In": 3.42, "O": -2.15, "Sn": 4.09, "W": 5.95}}, "notes_on_the_results": {"remarks": ["1 of the 6 melts showed Bragg peaks at first, and ended amorphous only when cooled again, faster."]}, "run_times": ["r²SCAN+rVV10 relaxation, perturbation theory with a field and Allen–Feldman sums in our DFT code, 6 runs (99 to 102 atoms): 569 to 801 s each on 16 vCPUs (AMD EPYC)."]}